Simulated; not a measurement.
{"formula": "CaRhO3", "space_group": "Pnma", "property": "electric field gradients and quadrupole couplings", "method": {"name": "r²SCAN", "program": "dft", "known_error": "In our tests on 74 crystals, none a known magnet or with a U, 83 quadrupole couplings lay typically 10% from the measured ones, but small ones can be far off, and in four salts with nearly degenerate d orbitals Fe's Mössbauer splittings were mostly 1.6 to 3 times too large."}, "notes": ["The gradients are for atoms at rest. Vzz is the tensor's principal value of largest size. A coupling is the size of eQVzz/h, for the isotope's tabulated quadrupole moment Q (Stone, IAEA, INDC(NDS)-0833, 2021). A site's number counts its element's sites in the structure's order.", "The gradients are those of the magnetic state, whose order, uneven filling of the orbitals or slight distortion can give a site a gradient or an asymmetry that the structure's symmetry forbids. Where it makes a site's atoms differ, the largest is given. An NQR line leaves out the hyperfine field of that order, which would split it.", "The remaining notes are on the crystal's structure and ground state.", "A real form can lie above another if it is made at high pressure or temperature. DFT can also misrank two forms, as r²SCAN puts rutile above anatase, and hcp Co above bcc.", "Without a U, r²SCAN can turn an insulating oxide or halide with moments into a metal.", "r²SCAN can give a metal moments that are too large, or that the real one lacks, and can choose the wrong order."], "caution": "Some of these results are doubtful; see the notes after them.", "structure": {"cell": {"a": 5.58, "b": 7.618, "c": 5.296}, "sites": [["Ca", "4c", 0.0648, 0.25, 0.4816], ["Rh", "4a", 0, 0, 0], ["O", "4c", 0.465, 0.25, 0.6035], ["O", "8d", 0.1973, 0.5518, 0.6918]], "relaxed_in": "r²SCAN", "starting_structure": "a calculated one from the Materials Project"}, "values": {"sites": {"Ca": {"Vzz_1e21_V_per_m2": -2.4, "asymmetry": 0.01, "isotope": "43Ca", "quadrupole_coupling_size_MHz": 2.36, "highest_NQR_line_MHz": 0.507}, "Rh": {"Vzz_1e21_V_per_m2": 7.24, "asymmetry": 0.51}, "O1": {"Vzz_1e21_V_per_m2": 11.6, "asymmetry": 0.16, "Vzz_axis": "along b", "isotope": "17O", "quadrupole_coupling_size_MHz": 7.18, "highest_NQR_line_MHz": 2.14}, "O2": {"Vzz_1e21_V_per_m2": 11.6, "asymmetry": 0.11, "Vzz_axis": "at 16° to its shortest bond (to Rh)", "isotope": "17O", "quadrupole_coupling_size_MHz": 7.2, "highest_NQR_line_MHz": 2.16}}}, "ground_state": {"method": "r²SCAN", "program": "dft", "energy_above_hull_meV_per_atom": 25, "magnetic_order": "ferromagnetic"}, "notes_on_the_results": {"notes": ["By Löwdin's projections, O1's p orbital along the axis of Vzz holds 1.47 electrons, and the two across it 1.73 each on average; O2's p orbital along the axis of Vzz holds 1.46 electrons, and the two across it 1.73 each on average. These counts move charge from anions to cations, so they compare only between sites with like neighbours, and to about 0.03 electron. In our tests such counts followed large changes of a gradient, but not always those of about 10%.", "At Ca and Rh, a coarser mesh of k-points may change the gradient by up to a quarter, or by 0.04 × 10²¹ V/m² where it is small.", "The remaining notes are on the crystal's structure and ground state.", "The crystal lies 25 meV per atom above another structure of this formula, one from the Materials Project in space group Cmcm.", "The ground state leaves out spin–orbit coupling, which is strong on Rh, and can change or remove the moments, and with them the order and any gap."]}, "run_times": {"this_property": ["r²SCAN single point with electric field gradients, 2 runs (20 atoms, spin-polarised): 36 s (420 k-points) and 73 s (840 k-points) on 16 vCPUs (AMD EPYC).", "r²SCAN single point (20 atoms, 512 k-points, spin-polarised): 66 s on 16 vCPUs (AMD EPYC).", "Together these used 47 vCPU-minutes."]}}